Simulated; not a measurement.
{"formula": "FeSn", "space_group": "Pmma", "property": "Mössbauer parameters", "of": {"nucleus": "119Sn"}, "method": {"name": "r²SCAN", "program": "our DFT code", "known_error": "In our tests its isomer shifts missed 27 measured ones by 0.12 mm/s on average, and its splittings were typically a quarter off, and too large for tin(II)."}, "notes": ["The parameters are for atoms at rest. Velocities are for the γ ray of 23.87 keV. The splitting has the sign of eQVzz, for the excited level's tabulated quadrupole moment Q of −132 mb (Stone, IAEA, INDC(NDS)-0833, 2021). A site's number counts its element's sites in the structure's order.", "The hyperfine field rests on the calculated magnetic order, leaves out its orbital and dipolar parts, and isn't given as a value. At Sb in Pd₂MnSb it was 15% too large (Phys. Rev. C 13, OSTI 7362589).", "The isomer shift is against CaSnO₃ or SnO₂, from the density at the nucleus by a straight line that is fitted to the measured shifts of 27 sites. How well it ranks similar crystals hasn't been tested.", "Spin–orbit coupling is left out, which can move the gradients at and beside Sn. In our tests it moved some heavy elements' by next to nothing, and Bi's in Bi₂Se₃ by over half.", "The gradients are those of the magnetic state, whose order, uneven filling of the orbitals or slight distortion can give a site a gradient or an asymmetry that the structure's symmetry forbids.", "The remaining notes are on the crystal's structure and ground state.", "r²SCAN puts the magnetic metals Cr, Fe and Co too low in energy beside many of their compounds, so one that has been made can seem unstable, most of all where that element is among its competing phases. r²SCAN puts grey tin, the reference for Sn, about 0.1 eV per atom too far below white tin, the metal (against the real difference in Mehl et al., arXiv:2010.07168). So a metal's formation energy can be about 0.1 eV too high for each Sn atom, as our fit to measured intermetallics also finds, with a wide scatter. That changes its energy above the hull only where elemental Sn is a competing phase.", "r²SCAN can give a metal moments that are too large, or that the real one lacks, and can choose the wrong order."], "caution": "The crystal's structure or ground state is in some doubt; see the notes after the results.", "structure": {"cell": {"a": 5.072, "b": 3.997, "c": 7.292}, "sites": [["Fe", "2a", 0, 0, 0], ["Fe", "2f", 0.25, 0.5, 0.1214], ["Sn", "2e", 0.25, 0, 0.3705], ["Sn", "2f", 0.25, 0.5, 0.7607]], "relaxed_in": "r²SCAN", "starting_structure": "a calculated one from the Open Quantum Materials Database"}, "values": {"sites": {"Sn1": {"isomer_shift_mm_per_s": 2.38, "quadrupole_splitting_mm_per_s": -1.41, "Vzz_1e21_V_per_m2": 16.5, "asymmetry": 0.42, "Vzz_axis": "along a", "contact_hyperfine_field_T": null}, "Sn2": {"isomer_shift_mm_per_s": 2.08, "quadrupole_splitting_mm_per_s": -0.96, "Vzz_1e21_V_per_m2": 11.5, "asymmetry": 0.2, "Vzz_axis": "along b", "contact_hyperfine_field_T": null}}, "mean_isomer_shift_mm_per_s": 2.23}, "ground_state": {"method": "r²SCAN", "program": "our DFT code", "energy_above_hull_meV_per_atom": 151, "magnetic_order": "ferromagnetic"}, "repeats": [{"of": "a Mössbauer calculation", "report": ["Where the record gives no value, any figure that this repeat has for it isn't a value either.", "Mössbauer parameters of ¹¹⁹Sn, by VASP in r²SCAN, for the crystal at rest. Every atom is held where it was in our DFT code's calculation of the quadrupole splitting.", "Sn1: quadrupole splitting −1.36 mm/s, from Vzz = +16.0 along a and η = 0.40.", "Sn2: quadrupole splitting −0.95 mm/s, from Vzz = +11.4 along b and η = 0.21.", "Vzz is in 10²¹ V/m², and the splitting is for Q = −132 mb.", "Spin–orbit coupling is left out, which can move the gradients at and beside Sn.", "By ABINIT in r²SCAN, with every atom held where it was in our DFT code's calculation, the isomer shift of ¹¹⁹Sn is +2.38 mm/s at Sn1 and +2.08 mm/s at Sn2, with a mean of +2.23. ABINIT freezes the core electrons, so it has a straight-line calibration of its own, which misses 27 measured sites by 0.12 mm/s on average.", "ABINIT's shift is for our DFT code's structure, and comes from a line of its own, fitted to nearly the same measured crystals. The number of sites follows from the structure, which the repeat holds, so it isn't checked."]}], "notes_on_the_results": {"notes": ["At Sn1 the calculation gives a contact hyperfine field of +5.3 T, counted as positive along the crystal's net spin moment.", "At Sn2 the calculation gives a contact hyperfine field of +54.7 T, counted as positive along the crystal's net spin moment.", "By Löwdin's projections, Sn1's valence shell holds 1.60 s and 2.62 p electrons, of which the p orbital along the axis of Vzz holds 0.73 electrons, and the two across it 0.94 each on average; Sn2's valence shell holds 1.57 s and 2.83 p electrons, of which the p orbital along the axis of Vzz holds 0.89 electrons, and the two across it 0.97 each on average. These counts move charge from anions to cations, so they compare only between sites with like neighbours, and to about 0.03 electron. In our tests such counts followed large changes of a gradient, but not always those of about 10%. In a few test crystals an s electron was worth about +3.6 mm/s of shift, and a p electron −0.4.", "The remaining notes are on the crystal's structure and ground state.", "Another structure of this formula, a measured one (COD 1523159) in space group P6/mmm, lies 83 meV per atom below the crystal."]}, "run_times": {"this_property": ["Our DFT code, r²SCAN single point with electric field gradients, 2 runs (8 atoms, spin-polarised): 64 s (1,188 k-points) and 1.9 min (2,640 k-points) on 16 vCPUs (AMD EPYC).", "Our DFT code, r²SCAN single point (8 atoms, 640 k-points, spin-polarised): 45 s on 16 vCPUs (AMD EPYC).", "Together these used 60 vCPU-minutes."]}}